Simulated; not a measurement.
{"formula": "AgMnO2", "space_group": "Cmcm", "property": "electric field gradients and quadrupole couplings", "method": {"name": "r²SCAN+U (U = 1.7 eV on Mn)", "program": "dft", "known_error": "In our tests on 74 crystals, none a known magnet or with a U, 83 quadrupole couplings lay typically 10% from the measured ones, but small ones can be far off, and in four salts with nearly degenerate d orbitals Fe's Mössbauer splittings were mostly 1.6 to 3 times too large."}, "notes": ["The gradients are for atoms at rest. Vzz is the tensor's principal value of largest size. A coupling is the size of eQVzz/h, for the isotope's tabulated quadrupole moment Q (Stone, IAEA, INDC(NDS)-0833, 2021).", "The gradients are those of the magnetic state, whose order, uneven filling of the orbitals or slight distortion can give a site a gradient or an asymmetry that the structure's symmetry forbids. Where it makes a site's atoms differ, the largest is given. An NQR line leaves out the hyperfine field of that order, which would split it.", "The remaining notes are on the crystal's structure and ground state.", "In our tests on oxides, the gap in r²SCAN with a U missed measured ones by 0.5 eV on average, and was about as often too wide as too narrow.", "r²SCAN+U can choose the wrong magnetic order, or give one to a crystal that really has none.", "With a U, an order of the d orbitals can distort a crystal far more than it really does."], "caution": "Some of these results are doubtful; see the notes after them.", "values": {"sites": {"Ag": {"Vzz_1e21_V_per_m2": -18.1, "asymmetry": 0.01}, "Mn": {"Vzz_1e21_V_per_m2": 2.67, "asymmetry": 0.25, "Vzz_axis": "at 52° to its shortest bond (to O)", "isotope": "55Mn", "quadrupole_coupling_size_MHz": 21.3, "highest_NQR_line_MHz": 6.31}, "O": {"Vzz_1e21_V_per_m2": -4.19, "asymmetry": 0.99, "isotope": "17O", "quadrupole_coupling_size_MHz": 2.59, "highest_NQR_line_MHz": 0.687}}}, "structure": {"cell": {"a": 2.901, "b": 5.603, "c": 12.427}, "sites": [["Ag", "4c", 0, 0.3718, 0.25], ["Mn", "4a", 0, 0, 0], ["O", "8f", 0, 0.3632, 0.0823]], "relaxed_in": "r²SCAN+U (U = 1.7 eV on Mn)", "starting_structure": "a calculated one from the Materials Project"}, "ground_state": {"method": "r²SCAN+U", "program": "dft", "energy_above_hull_meV_per_atom": 0, "magnetic_order": "antiferromagnetic"}, "notes_on_the_results": {"notes": ["By Löwdin's projections, Mn's d orbitals hold 5.04 electrons, and dxy + dx²−y² − (dxz + dyz)/2 − dz² is +0.14, with z along the axis of Vzz. These counts move charge from anions to cations, so they compare only between sites with like neighbours, and to about 0.03 electron. A positive imbalance makes Vzz more positive, but uneven p orbitals, which aren't counted, often outweigh it.", "Where the asymmetry is near 1, Vzz's sign and axis say little.", "The remaining notes are on the crystal's structure and ground state.", "The crystal's relaxation began in space group P6_3/mmc with 8 atoms in the primitive cell, and didn't keep that symmetry.", "Against the structure on which the magnetic orders were first compared, the lowest one's relaxation strains the crystal by up to 5.6% and shifts atoms by up to 0.20 Å.", "The electrons with a U may settle in several states, and this is the lowest that a search found in this cell."]}, "run_times": {"this_property": ["r²SCAN+U single point with electric field gradients (32 atoms, 256 k-points, spin-polarised): 97 s on 16 vCPUs (AMD EPYC).", "r²SCAN+U single point (32 atoms, 256 k-points, spin-polarised): 2.0 min on 16 vCPUs (AMD EPYC).", "Together these used 58 vCPU-minutes."]}}